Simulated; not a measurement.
{"formula": "Ti4NbIn5", "space_group": "P4/mmm", "property": "orbital make-up of the electronic states", "method": {"name": "r²SCAN, with Löwdin's projections of the states", "program": "our DFT code", "known_error": "In our tests on 61 crystals, our DFT code and VASP agreed within 0.05 eV on a centre and 1 point on a share nine times in ten, but another choice of orbitals often changes a share by 10 to 60% of itself, and typically moves a centre by 0.1 eV, or by 0.3 for an early metal's d and 0.7 for a metal's p."}, "notes": ["Our DFT code projects the states on free atoms' orbitals, made orthogonal by Löwdin's method, and our own script averages over energy, so counts and shares are approximate.", "A shell's centre is the mean energy of the middle 80% of its filled states, over all its element's atoms, and its marks are the means around their 10% and 90% points. Its count includes its share of the bonds, so a formally empty shell has one too.", "Energies are from the Fermi level, and states are counted down to −17 eV. A shell may have gaps between its marks, so its centre is a mean and needn't be a level. Weight in a distant band can pull a mark far out, and the centre too.", "Densities of states are of both spins, and are converged to about 5%, except beside narrow peaks and in dips. Those at the Fermi level are averaged over about 0.1 eV, so beside a steep edge they take in its tail.", "The rest of the states lies in shells that aren't named, such as most elements' outer s, or in no orbital, as between the atoms. Most metals' empty p shells aren't projected on, so their neighbours' counts and shares take in part of that weight.", "These states are calculated without spin–orbit coupling, which would split In 5p."], "caution": "The crystal's structure or ground state is in some doubt; see the notes after the results.", "structure": {"cell": {"a": 2.975, "c": 21.723}, "sites": [["Ti", "2g", 0, 0, 0.2018], ["Ti", "2g", 0, 0, 0.4006], ["Nb", "1a", 0, 0, 0], ["In", "1d", 0.5, 0.5, 0.5], ["In", "2h", 0.5, 0.5, 0.1019], ["In", "2h", 0.5, 0.5, 0.3012]], "relaxed_in": "r²SCAN", "starting_structure": "a calculated one from the Alexandria database"}, "values": {"filled_shells": {"Ti 3d": {"electrons_per_atom": 2.9, "centre_eV": -1.19, "lower_mark_eV": -3.6, "upper_mark_eV": -0.2}, "Nb 4d": {"electrons_per_atom": 4.3, "centre_eV": -2.1, "lower_mark_eV": -4.9, "upper_mark_eV": -0.6}, "In 5s": {"electrons_per_atom": 1.1, "centre_eV": -6.35, "lower_mark_eV": -9.0, "upper_mark_eV": -2.8}, "In 5p": {"electrons_per_atom": 2.4, "centre_eV": -3.2, "lower_mark_eV": -7.3, "upper_mark_eV": -1.1}}, "states_at_the_fermi_level_per_eV_per_atom": 0.52, "mean_states_per_eV_per_atom_in_ranges_from_the_fermi_level": {"−1.5 to 0 eV": 0.77, "−0.3 to 0 eV": 0.67, "0 to 0.3 eV": 0.5, "0 to 1.5 eV": 0.77}, "shares_at_the_fermi_level_percent": {"Ti 3d": 74, "In 5p": 11, "Nb 4d": 10, "In 5s": 1, "the rest": 5}, "states_at_the_fermi_level_per_eV_per_atom_of_its_element": {"Ti 3d": 0.97, "Nb 4d": 0.5, "In 5s": 0.007, "In 5p": 0.11}}, "ground_state": {"method": "r²SCAN", "program": "our DFT code", "energy_above_hull_meV_per_atom": 19, "magnetic_order": "antiferromagnetic"}, "notes_on_the_results": {"notes": ["Within 1.5 eV of the Fermi level the density of states, per eV and atom and averaged over about 0.1 eV, is highest (1.67) at the upper end of that range. Within 1.5 eV of the Fermi level it is lowest (0.43) at +0.10 eV.", "The remaining notes are on the crystal's structure and ground state.", "Only some starts reach its moments, and DFT often gives such a metal moments that the real one lacks, so this one's may not be real."]}, "run_times": {"this_property": ["Our DFT code, r²SCAN single point with density of states (20 atoms, 9×9×9 k-mesh, 16×16×16 k-mesh for the density of states, spin-polarised): 3.2 min on 16 vCPUs (AMD EPYC)."]}}